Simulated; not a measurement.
{"formula": "Nb12Ga3Sn", "space_group": "Pmmm", "property": "Mössbauer parameters", "of": {"nucleus": "119Sn"}, "method": {"name": "r²SCAN", "program": "dft", "known_error": "In our tests its isomer shifts missed 27 measured ones by 0.12 mm/s on average, and its splittings were typically a quarter off, and too large for tin(II)."}, "notes": ["The parameters are for atoms at rest. Velocities are for the γ ray of 23.87 keV. The splitting has the sign of eQVzz, for the excited level's tabulated quadrupole moment Q of −132 mb (Stone, IAEA, INDC(NDS)-0833, 2021).", "The isomer shift is against CaSnO₃ or SnO₂, from the density at the nucleus by a straight line that is fitted to the measured shifts of 27 sites. How well it ranks similar crystals hasn't been tested.", "Spin–orbit coupling is left out, which can move the gradients at and beside Sn. In our tests it moved some heavy elements' by next to nothing, and Bi's in Bi₂Se₃ by over half."], "values": {"sites": {"Sn": {"isomer_shift_mm_per_s": 1.42, "quadrupole_splitting_mm_per_s": -0.23, "Vzz_1e21_V_per_m2": 2.53, "asymmetry": 0.69, "Vzz_axis": "along c"}}}, "structure": {"cell": {"a": 5.193, "b": 5.208, "c": 10.395}, "sites": [["Nb", "2i", 0.2591, 0, 0], ["Nb", "2j", 0.2397, 0, 0.5], ["Nb", "2r", 0, 0.5, 0.1219], ["Nb", "2r", 0, 0.5, 0.3687], ["Nb", "4v", 0.5, 0.2478, 0.2424], ["Ga", "1f", 0.5, 0.5, 0], ["Ga", "2q", 0, 0, 0.2511], ["Sn", "1h", 0.5, 0.5, 0.5]], "relaxed_in": "r²SCAN", "starting_structure": "a calculated one from the Alexandria database"}, "ground_state": {"method": "r²SCAN", "program": "dft", "energy_above_hull_meV_per_atom": 40, "magnetic_order": "none"}, "notes_on_the_results": {"notes": ["By Löwdin's projections, Sn's valence shell holds 1.18 s and 2.99 p electrons, of which the p orbital along the axis of Vzz holds 0.99 electrons, and the two across it 1.00 each on average. These counts move charge from anions to cations, so they compare only between sites with like neighbours, and to about 0.03 electron. In our tests an imbalance of under 0.2 electron followed the gradient poorly. In a few test crystals an s electron was worth about +3.6 mm/s of shift, and a p electron −0.4."]}, "run_times": {"this_property": ["r²SCAN single point with electric field gradients, 2 runs (16 atoms): 17 s (320 k-points) and 43 s (648 k-points) on 16 vCPUs (Intel Xeon).", "r²SCAN single point (16 atoms, 320 k-points): 27 s on 16 vCPUs (Intel Xeon).", "Together these used 23 vCPU-minutes."]}}